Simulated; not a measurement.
{"material": "amorphous SiO₂/largely crystalline HfO₂ with an oxide layer of 75% Rb and 25% Mg", "family": "dipole layers between amorphous silica and largely crystalline hafnia", "design": {"dopant": "Rb", "codopant": "Mg", "share": 25}, "added_cations_1e14_per_cm2": {"Mg": 1.81, "Rb": 5.44}, "method": "Learned potentials made this structure. NEP89 quenched the two films, and PET-MAD relaxed them, and then, with every mass set to 25 u, melted the middle of the stack at 5000 K, held it at 3200 K for 4.5 ps, cooled it to 1400 K in 9 ps and then to 100 K, and relaxed it. r²SCAN at 500 eV (PAW, Γ point, dipole correction) then relaxed it for up to 12 steps, towards 0.12 eV/Å. Atoms tagged 0 stayed where the potentials put them, and those tagged 2 moved as one body. The undoped stacks' and crystalline oxides' values were calculated beforehand in the DFT code, with the same PAW files. A threshold shift is the vacuum step of a blank, which is the same stack with a layer of HfO₂, less this stack's.", "check_against_measurements": "This method missed its check: for six elements, differences between mean shifts were 0.32 V off, where 0.25 was allowed and predicting no change gives 0.44. That supports a large change's direction, and not its size. The other quantities are unchecked. No measured shift was compared for Rb.", "limits": "There is no silicon channel, gate metal or fixed charge, and the layer was put at the interface by hand. The potentials have no explicit long-range electrostatics. PET-MAD's energies favour large dipoles more than r²SCAN's do, so it probably exaggerates differences between layers. The slab's free faces can set its gap. The melt's height is fixed by an assumed volume for each oxide, which the added thickness mostly repeats.", "note": "This is one small glass. Its step scatters from glass to glass by 0.6 to 1.2 V, depending on the layer, so only the mean of many is a prediction. A state's shares are as the DFT code divides it among the atoms, and another division would give other shares.", "zero_of_the_shifts": "The blank only adds HfO₂ to HfO₂, which should shift nothing, yet its vacuum step lies 0.26 ± 0.05 V from that of the stack with no layer, for an unknown cause. So the zero of these shifts is unsure by about that much, and those from the blank were mostly more negative than the measured ones.", "threshold_shift_of_all_cells_V": {"mean": -1.719, "standard_error": 0.12, "cells": 122, "mean_from_the_stack_with_no_layer": -1.463}, "r2SCAN": {"vacuum_step_hafnia_less_silica_eV": 0.039, "slab_gap_eV": 3.674, "highest_filled_state_shares": {"Si": 0.0, "O": 0.92, "Hf": 0.05, "Rb": 0.02, "Mg": 0.0}, "lowest_empty_state_shares": {"Si": 0.2, "O": 0.68, "Hf": 0.01, "Rb": 0.1, "Mg": 0.01}, "threshold_shift_V": -1.655, "largest_force_left_eV_per_angstrom": 0.114, "dopants": {"Mg": {"effective_coordination_number": 4.39, "oxygen_bond_angstrom": 2.024, "share_of_its_oxygens_on_Si": 0.33, "share_of_its_oxygens_on_Hf": 0.67}, "Rb": {"effective_coordination_number": 5.43, "oxygen_bond_angstrom": 2.976, "share_of_its_oxygens_on_Si": 0.46, "share_of_its_oxygens_on_Hf": 0.54}}, "Si_O_Si_bridges": 46, "oxygens_on_one_Si": 4, "O_O_bonds": 0}, "structure_from_the_learned_potentials": {"cell_angstrom": [10.5, 10.5, 29.0], "elements": "Si O Si O O O O O O Si O O O O Si Si O Si O Si O O O O Si O Si Si O O Si O O Si Si Si O O O Si O Si O O O Si Si Si Si O O O O O O O O O O O Si Si O O Si O O Si O O O O Hf O O O O O O O O O O O Hf Hf Hf O Hf O O O O O Hf Hf O O Hf O Hf O O O Hf O O O O Hf Hf O O Hf O O O O Hf Hf O O Hf Hf O O Hf O O Hf O O O Hf Hf O O O Hf O Hf O Hf O O Rb Mg Mg Rb O Rb Rb O Rb O O Rb", "tags": "1110101011001010111000011000011000001001101011011110011011100010000111001111212221121112122211122121222212112221222121112112111221111221122122221111111111111", "positions_angstrom": [[4.642, 9.747, 11.508], [0.074, 0.832, 10.373], [2.057, 8.607, 12.937], [9.895, 1.526, 6.145], [8.26, 3.167, 12.688], [2.95, 8.216, 5.422], [3.632, 9.006, 12.548], [3.954, 6.67, 8.847], [9.908, 3.33, 14.826], [9.158, 2.346, 13.828], [7.539, 0.433, 5.376], [5.524, 9.154, 5.348], [1.569, 7.417, 11.854], [8.316, 4.594, 7.788], [7.578, 9.56, 11.436], [4.426, 3.384, 8.67], [3.57, 2.761, 12.68], [7.195, 4.646, 8.908], [2.086, 2.391, 10.413], [0.412, 2.685, 6.688], [1.203, 8.597, 7.334], [1.874, 0.763, 8.312], [1.94, 2.366, 6.271], [6.749, 5.346, 11.986], [7.632, 6.442, 11.05], [10.326, 4.081, 6.123], [7.068, 9.426, 5.818], [8.041, 10.284, 8.417], [0.317, 2.795, 8.316], [4.974, 8.767, 10.229], [10.391, 0.323, 11.929], [9.375, 7.399, 7.368], [2.1, 6.208, 6.917], [9.219, 7.242, 5.75], [4.06, 9.236, 6.077], [2.875, 1.327, 7.122], [10.302, 1.565, 12.946], [3.12, 4.274, 8.342], [8.546, 5.795, 5.425], [7.966, 4.233, 11.582], [6.159, 9.97, 12.147], [1.636, 7.568, 6.144], [7.65, 7.938, 11.533], [5.764, 4.244, 8.317], [7.61, 3.629, 10.131], [3.524, 2.205, 11.221], [8.265, 1.59, 6.253], [3.966, 8.281, 9.06], [1.382, 7.543, 10.259], [4.549, 3.072, 10.246], [7.57, 10.106, 9.925], [0.289, 7.352, 5.218], [3.415, 0.221, 6.078], [7.151, 6.181, 9.527], [2.501, 8.593, 9.706], [9.588, 9.929, 8.082], [9.001, 5.529, 11.344], [3.999, 0.636, 11.052], [8.944, 10.072, 12.103], [7.849, 1.303, 7.832], [10.303, 8.498, 8.131], [2.657, 5.803, 8.391], [1.587, 6.071, 9.585], [7.112, 9.356, 7.45], [8.732, 4.411, 6.244], [4.313, 8.902, 7.628], [8.168, 8.371, 5.216], [1.046, 1.713, 9.37], [1.096, 9.872, 12.469], [10.46, 8.095, 9.708], [4.19, 2.051, 7.768], [7.878, 3.098, 5.752], [6.395, 7.594, 16.6], [4.08, 4.827, 15.923], [0.792, 5.91, 20.083], [8.968, 9.023, 19.004], [0.738, 4.354, 23.783], [4.292, 3.215, 19.481], [4.24, 4.354, 23.783], [0.739, 9.603, 23.783], [9.491, 1.945, 21.774], [4.263, 5.899, 20.17], [2.401, 3.646, 17.858], [7.739, 9.602, 23.782], [7.655, 10.216, 18.077], [4.274, 4.651, 17.828], [5.704, 7.38, 19.737], [4.241, 9.603, 23.783], [2.523, 6.907, 19.665], [5.99, 9.92, 21.963], [5.988, 1.947, 21.774], [9.491, 9.92, 21.962], [6.28, 8.693, 18.417], [7.543, 5.956, 16.325], [0.675, 4.86, 17.821], [2.489, 8.452, 23.354], [4.236, 7.163, 23.721], [2.804, 6.255, 17.861], [9.49, 3.203, 23.356], [7.837, 3.408, 19.701], [4.24, 5.788, 22.253], [7.742, 4.354, 23.784], [7.742, 7.161, 23.724], [4.241, 1.913, 23.73], [9.717, 7.426, 19.671], [2.489, 4.672, 21.965], [3.891, 8.442, 19.657], [7.579, 9.224, 16.293], [9.49, 4.667, 21.961], [5.99, 3.203, 23.357], [9.49, 8.452, 23.354], [9.379, 3.797, 17.635], [0.74, 7.161, 23.727], [4.241, 0.541, 22.258], [2.484, 7.198, 21.77], [5.745, 6.218, 18.114], [0.74, 1.912, 23.729], [2.424, 0.772, 18.103], [7.768, 5.051, 18.166], [2.502, 9.988, 19.565], [2.492, 1.95, 21.775], [4.747, 7.678, 15.657], [9.422, 2.157, 19.567], [2.49, 3.205, 23.358], [0.905, 0.665, 20.195], [1.158, 8.406, 19.298], [2.442, 2.333, 19.448], [5.991, 4.67, 21.965], [5.991, 7.196, 21.771], [6.096, 2.259, 19.456], [7.71, 6.336, 19.951], [0.61, 3.227, 19.572], [6.151, 1.044, 17.929], [7.741, 0.538, 22.256], [0.739, 5.79, 22.254], [7.72, 0.805, 20.091], [9.628, 6.287, 18.084], [7.74, 1.911, 23.725], [0.741, 0.54, 22.257], [9.207, 1.107, 17.815], [7.742, 5.787, 22.254], [9.493, 7.196, 21.772], [5.99, 8.453, 23.353], [2.491, 9.924, 21.966], [1.936, 8.015, 14.393], [6.234, 3.945, 14.754], [2.965, 6.569, 15.796], [9.023, 2.385, 16.363], [0.264, 9.313, 16.561], [4.015, 0.702, 20.2], [5.501, 0.2, 15.087], [9.745, 6.15, 14.409], [1.132, 5.483, 16.084], [2.165, 2.939, 15.029], [8.135, 1.54, 14.762], [6.2, 3.734, 17.798], [3.882, 5.484, 12.124]]}, "structure_after_r2SCAN": {"cell_angstrom": [10.5, 10.5, 29.0], "elements": "Si O Si O O O O O O Si O O O O Si Si O Si O Si O O O O Si O Si Si O O Si O O Si Si Si O O O Si O Si O O O Si Si Si Si O O O O O O O O O O O Si Si O O Si O O Si O O O O Hf O O O O O O O O O O O Hf Hf Hf O Hf O O O O O Hf Hf O O Hf O Hf O O O Hf O O O O Hf Hf O O Hf O O O O Hf Hf O O Hf Hf O O Hf O O Hf O O O Hf Hf O O O Hf O Hf O Hf O O Rb Mg Mg Rb O Rb Rb O Rb O O Rb", "tags": "1110101011001010111000011000011000001001101011011110011011100010000111001111212221121112122211122121222212112221222121112112111221111221122122221111111111111", "positions_angstrom": [[4.666, 9.794, 11.452], [-0.003, 0.911, 10.33], [2.062, 8.757, 12.844], [9.895, 1.526, 6.145], [8.324, 3.262, 12.637], [2.95, 8.216, 5.422], [3.638, 9.048, 12.448], [3.954, 6.67, 8.847], [10.179, 3.676, 14.586], [9.315, 2.596, 13.791], [7.539, 0.433, 5.376], [5.524, 9.154, 5.348], [1.556, 7.482, 11.861], [8.316, 4.594, 7.788], [7.583, 9.622, 11.433], [4.426, 3.384, 8.67], [3.566, 2.727, 12.702], [7.185, 4.679, 8.901], [2.081, 2.384, 10.419], [0.412, 2.685, 6.688], [1.203, 8.597, 7.334], [1.874, 0.763, 8.312], [1.94, 2.366, 6.271], [6.744, 5.419, 11.949], [7.611, 6.511, 11.003], [10.326, 4.081, 6.123], [7.068, 9.426, 5.818], [8.041, 10.284, 8.417], [0.317, 2.795, 8.316], [5.006, 8.8, 10.186], [10.368, 0.426, 11.893], [9.375, 7.399, 7.368], [2.1, 6.208, 6.917], [9.219, 7.242, 5.75], [4.06, 9.236, 6.077], [2.875, 1.327, 7.122], [10.332, 1.642, 12.933], [3.12, 4.274, 8.342], [8.546, 5.795, 5.425], [7.978, 4.32, 11.553], [6.162, 10.034, 12.123], [1.636, 7.568, 6.144], [7.648, 8.001, 11.496], [5.764, 4.244, 8.317], [7.604, 3.678, 10.123], [3.526, 2.222, 11.222], [8.265, 1.59, 6.253], [3.974, 8.276, 9.061], [1.384, 7.551, 10.26], [4.533, 3.106, 10.25], [7.57, 10.153, 9.92], [0.289, 7.352, 5.218], [3.415, 0.221, 6.078], [7.128, 6.231, 9.479], [2.509, 8.589, 9.696], [9.588, 9.929, 8.082], [8.991, 5.62, 11.275], [4.031, 0.674, 10.973], [8.937, 10.149, 12.111], [7.849, 1.303, 7.832], [10.303, 8.498, 8.131], [2.657, 5.803, 8.391], [1.583, 6.082, 9.581], [7.112, 9.356, 7.45], [8.732, 4.411, 6.244], [4.313, 8.902, 7.628], [8.168, 8.371, 5.216], [1.045, 1.728, 9.368], [1.117, 9.986, 12.308], [10.463, 8.102, 9.703], [4.19, 2.051, 7.768], [7.878, 3.098, 5.752], [6.454, 8.326, 16.447], [4.192, 5.471, 15.829], [0.852, 6.726, 19.937], [8.962, 9.788, 18.879], [0.786, 5.19, 23.635], [4.406, 4.018, 19.388], [4.288, 5.19, 23.635], [0.787, 10.439, 23.636], [9.539, 2.781, 21.626], [4.307, 6.732, 20.003], [2.511, 4.498, 17.854], [7.787, 10.438, 23.635], [7.708, 10.991, 17.876], [4.366, 5.451, 17.776], [5.749, 8.216, 19.584], [4.289, 10.438, 23.635], [2.567, 7.741, 19.5], [6.038, 10.756, 21.816], [6.036, 2.783, 21.626], [9.539, 10.755, 21.815], [6.301, 9.513, 18.241], [7.605, 6.68, 16.169], [0.719, 5.608, 17.746], [2.537, 9.288, 23.206], [4.284, 7.998, 23.573], [2.884, 7.087, 17.699], [9.538, 4.039, 23.208], [7.963, 4.189, 19.533], [4.288, 6.624, 22.105], [7.79, 5.189, 23.636], [7.79, 7.997, 23.576], [4.289, 2.749, 23.583], [9.753, 8.217, 19.53], [2.537, 5.508, 21.817], [3.932, 9.278, 19.5], [7.666, 9.927, 16.138], [9.538, 5.503, 21.813], [6.038, 4.038, 23.209], [9.538, 9.288, 23.207], [9.434, 4.589, 17.39], [0.788, 7.997, 23.58], [4.289, 1.376, 22.11], [2.532, 8.034, 21.622], [5.837, 7.019, 17.989], [0.788, 2.748, 23.581], [2.483, 1.643, 17.95], [7.861, 5.83, 18.045], [2.532, 10.815, 19.377], [2.54, 2.786, 21.628], [4.82, 8.41, 15.489], [9.519, 2.875, 19.466], [2.538, 4.04, 23.21], [0.945, 1.499, 20.044], [1.194, 9.226, 19.11], [2.535, 3.156, 19.376], [6.039, 5.506, 21.818], [6.039, 8.032, 21.624], [6.204, 3.054, 19.302], [7.786, 7.134, 19.808], [0.642, 4.03, 19.398], [6.253, 1.865, 17.735], [7.789, 1.374, 22.108], [0.787, 6.625, 22.106], [7.756, 1.597, 19.94], [9.707, 7.084, 17.923], [7.788, 2.747, 23.578], [0.789, 1.376, 22.109], [9.345, 1.819, 17.73], [7.79, 6.623, 22.106], [9.541, 8.031, 21.624], [6.038, 9.289, 23.206], [2.539, 10.76, 21.818], [1.918, 8.332, 14.343], [6.46, 4.473, 14.911], [3.033, 7.179, 15.684], [9.286, 3.046, 16.268], [0.124, 9.759, 16.315], [4.034, 1.524, 20.046], [5.549, 0.829, 14.843], [9.84, 6.504, 14.275], [1.218, 6.004, 15.964], [2.359, 3.286, 15.314], [8.316, 1.98, 14.874], [6.272, 4.538, 17.709], [3.818, 5.496, 12.57]]}, "run_times": ["melt and quench of 2 cells with the learned potential PET-MAD, 64 runs (157 atoms): 2,213 to 6,063 s each on 4 vCPUs (AMD EPYC, Intel Xeon).", "r²SCAN relaxation, 122 runs (157 atoms): 121 to 1,077 s each on 16 vCPUs (AMD EPYC, Intel Xeon).", "HSE06 single point, 4 runs (157 atoms): 434 to 821 s each on 16 vCPUs (AMD EPYC, Intel Xeon)."]}